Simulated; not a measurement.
{"formula": "La2Au7Al12", "space_group": "P-3", "property": "orbital make-up of the electronic states", "method": {"name": "r²SCAN, with Löwdin's projections of the states", "program": "our DFT code", "known_error": "In our tests on 61 crystals, our DFT code and VASP agreed within 0.05 eV on a centre and 1 point on a share nine times in ten, but another choice of orbitals often changes a share by 10 to 60% of itself, and typically moves a centre by 0.1 eV, or by 0.3 for an early metal's d and 0.7 for a metal's p."}, "notes": ["Our DFT code projects the states on free atoms' orbitals, made orthogonal by Löwdin's method, and our own script averages over energy, so counts and shares are approximate.", "A shell's centre is the mean energy of the middle 80% of its filled states, over all its element's atoms, and its marks are the means around their 10% and 90% points. Its count includes its share of the bonds, so a formally empty shell has one too.", "Energies are from the Fermi level, and states are counted down to −12 eV, or −17 for La 5d and Al 3p. A shell may have gaps between its marks, so its centre is a mean and needn't be a level. Weight in a distant band can pull a mark far out, and the centre too.", "Densities of states are of both spins, and are converged to about 5%, except beside narrow peaks and in dips. Those at the Fermi level are averaged over about 0.1 eV, so beside a steep edge they take in its tail.", "The rest of the states lies in shells that aren't named, such as most elements' outer s, or in no orbital, as between the atoms. Most metals' empty p shells aren't projected on, so their neighbours' counts and shares take in part of that weight.", "The d shell of La is wide enough to take in part of the neighbours' states, so its weight in the filled states and at the Fermi level can be too high.", "The f shell of La is empty in the free atom, so its count is mixed in from other states, and its weight in the filled states and at the Fermi level depends much on the projection.", "These states are calculated without spin–orbit coupling, which would split Au 5d."], "structure": {"cell": {"a": 10.456, "c": 4.172}, "sites": [["La", "2d", "1/3", "2/3", 0.2376], ["Au", "1a", 0, 0, 0], ["Au", "6g", 0.1109, 0.4069, 0.7342], ["Al", "6g", 0.0552, 0.623, 0.7531], ["Al", "6g", 0.1199, 0.8529, 0.2336]], "relaxed_in": "r²SCAN", "starting_structure": "a calculated one from the Alexandria database"}, "values": {"filled_shells": {"La 5d": {"electrons_per_atom": 2.2, "centre_eV": -2.71, "lower_mark_eV": -7.1, "upper_mark_eV": -0.4}, "La 4f": {"electrons_per_atom": 0.2, "centre_eV": -1.89, "lower_mark_eV": -6.0, "upper_mark_eV": -0.2}, "Au 5d": {"electrons_per_atom": 9.5, "centre_eV": -6.03, "lower_mark_eV": -7.1, "upper_mark_eV": -4.6}, "Al 3p": {"electrons_per_atom": 2.2, "centre_eV": -3.87, "lower_mark_eV": -8.2, "upper_mark_eV": -0.7}}, "states_at_the_fermi_level_per_eV_per_atom": 0.33, "mean_states_per_eV_per_atom_in_ranges_from_the_fermi_level": {"−1.5 to 0 eV": 0.37, "−0.3 to 0 eV": 0.36, "0 to 0.3 eV": 0.34, "0 to 1.5 eV": 0.29}, "shares_at_the_fermi_level_percent": {"Al 3p": 52, "La 5d": 16, "Au 5d": 7, "La 4f": 3, "the rest": 22}, "states_at_the_fermi_level_per_eV_per_atom_of_its_element": {"La 5d": 0.57, "La 4f": 0.1, "Au 5d": 0.066, "Al 3p": 0.3}}, "ground_state": {"method": "r²SCAN", "program": "our DFT code", "energy_above_hull_meV_per_atom": 61, "magnetic_order": "none"}, "notes_on_the_results": {"notes": ["Within 1.5 eV of the Fermi level the density of states, per eV and atom and averaged over about 0.1 eV, is highest (0.45) at +1.40 eV. Within 1.5 eV of the Fermi level it is lowest (0.19) at +0.95 eV."]}, "run_times": {"this_property": ["Our DFT code, r²SCAN single point with density of states (21 atoms, 144 k-points, 1,024-point k-mesh for the density of states): 76 s on 16 vCPUs (Intel Xeon)."]}}